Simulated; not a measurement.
{"formula": "Sc5Zn2Sb", "space_group": "I4/mcm", "property": "orbital make-up of the electronic states", "method": {"name": "r²SCAN, with Löwdin's projections of the states", "program": "our DFT code", "known_error": "In our tests on 61 crystals, our DFT code and VASP agreed within 0.05 eV on a centre and 1 point on a share nine times in ten, but another choice of orbitals often changes a share by 10 to 60% of itself, and typically moves a centre by 0.1 eV, or by 0.3 for an early metal's d and 0.7 for a metal's p."}, "notes": ["Our DFT code projects the states on free atoms' orbitals, made orthogonal by Löwdin's method, and our own script averages over energy, so counts and shares are approximate.", "A shell's centre is the mean energy of the middle 80% of its filled states, over all its element's atoms, and its marks are the means around their 10% and 90% points. Its count includes its share of the bonds, so a formally empty shell has one too.", "In our tests against measurement (in arXiv:1505.05245 and arXiv:2007.11150), r²SCAN put the d states of Zn and Cd 1.6 to 3.2 eV too high.", "Energies are from the Fermi level, and states are counted down to −17 eV. A shell may have gaps between its marks, so its centre is a mean and needn't be a level. Weight in a distant band can pull a mark far out, and the centre too.", "Densities of states are of both spins, and are converged to about 5%, except beside narrow peaks and in dips. Those at the Fermi level are averaged over about 0.1 eV, so beside a steep edge they take in its tail.", "The rest of the states lies in shells that aren't named, such as most elements' outer s, or in no orbital, as between the atoms. Most metals' empty p shells aren't projected on, so their neighbours' counts and shares take in part of that weight.", "The d shell of Sc is wide enough to take in part of the neighbours' states, so its weight in the filled states and at the Fermi level can be too high.", "These states are calculated without spin–orbit coupling, which would split Sb 5p."], "values": {"filled_shells": {"Sc 3d": {"electrons_per_atom": 2.0, "centre_eV": -1.47, "lower_mark_eV": -4.5, "upper_mark_eV": -0.3}, "Zn 3d": {"electrons_per_atom": 9.9, "centre_eV": -7.32, "lower_mark_eV": -7.5, "upper_mark_eV": -7.2}, "Sb 5s": {"electrons_per_atom": 1.6, "centre_eV": -10.27, "lower_mark_eV": -10.4, "upper_mark_eV": -8.0}, "Sb 5p": {"electrons_per_atom": 4.1, "centre_eV": -3.53, "lower_mark_eV": -4.7, "upper_mark_eV": -1.9}}, "states_at_the_fermi_level_per_eV_per_atom": 0.7, "mean_states_per_eV_per_atom_in_ranges_from_the_fermi_level": {"−1.5 to 0 eV": 0.78, "−0.3 to 0 eV": 0.42, "0 to 0.3 eV": 1.29, "0 to 1.5 eV": 1.04}, "shares_at_the_fermi_level_percent": {"Sc 3d": 84, "Zn 3d": 1, "Sb 5p": 1, "the rest": 15}, "states_at_the_fermi_level_per_eV_per_atom_of_its_element": {"Sc 3d": 0.94, "Zn 3d": 0.025, "Sb 5s": 0.007, "Sb 5p": 0.039}}, "structure": {"cell": {"a": 7.499, "c": 12.048}, "sites": [["Sc", "4c", 0, 0, 0], ["Sc", "16l", 0.1556, 0.6556, 0.1449], ["Zn", "8h", 0.3644, 0.8644, 0], ["Sb", "4a", 0, 0, 0.25]], "relaxed_in": "r²SCAN", "starting_structure": "a calculated one from the Alexandria database"}, "ground_state": {"method": "r²SCAN", "program": "our DFT code", "energy_above_hull_meV_per_atom": 15, "magnetic_order": "none"}, "notes_on_the_results": {"notes": ["Within 1.5 eV of the Fermi level the density of states, per eV and atom and averaged over about 0.1 eV, is highest (1.52) at +0.55 eV. It stays above half of that from +0.03 to +1.13 eV. Within 1.5 eV of the Fermi level it is lowest (0.37) at −0.25 eV."]}, "run_times": {"this_property": ["Our DFT code, r²SCAN single point with density of states (16 atoms, 6×6×6 k-mesh, 11×11×11 k-mesh for the density of states): 34 s on 16 vCPUs (AMD EPYC)."]}}